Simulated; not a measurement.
{"material": "Au₂Ga on Ge(110)", "family": "metallic compounds on silicon and germanium", "design": {"semiconductor": "Ge", "face": "(110)", "contact": "Au2Ga"}, "name": "Au₂Ga on Ge(110)", "semiconductor": "Ge", "semiconductor_face": "(110)", "contact": "Au2Ga", "contact_structure": "relaxed from COD 1510410", "contact_space_group": "Cmc2_1", "spin": "none, so any magnetic order is left out", "terminating_element": null, "segregated_element": null, "method": "Periodic cells of alternating semiconductor and contact, each with two interfaces and its own orientation of the contact, which takes the strain. The learned potential PET-MAD chose each cell's endings and arrangement. Our DFT code then relaxed all but the semiconductor's middle in r²SCAN (PAW, 480 eV). A barrier joins r²SCAN's Fermi level to the bulk's HSE06 band edges through the electrostatic potential in that middle, with spin–orbit coupling in the valence edge. It and the interface energy are means of the cell's two interfaces. The interface energy is against the bulk semiconductor and the strained contact, whose strain energy is the learned potential's, at the chemical potentials given, which are in the middle of any range that is left free, and against the pure element for any added atoms. That with no reservoir has each cell at the potentials that favour it least, of those that the two crystals allow. A relaxation has settled once its forces are under 0.12 eV/Å and the next step promises under 0.03 eV, or once they are under 0.35 eV/Å and two steps have gained under 0.03 eV.", "check_against_measurements": {"summary": "This method failed its comparison with measurements on such contacts. Against published barriers of 12 compound contacts on Si and Ge, half of them sputtered nitrides and most with one reading, it was 0.30 eV off (root mean square). The difference between two contacts was 0.36 eV off, which is worse than the 0.26 eV of predicting none, and had the right sign in only 7 of 18 pairs that differ by 0.2 eV or more. Three of the nitrides, including the worst miss, had an amorphous layer at the interface, which the calculation lacks, but it fails without them too. SiGe and interface energies are unchecked. So these values are this method's, and aren't known to be a real contact's.", "properties": {}}, "known_limit": "In the comparison with measurements, six of the seven contacts on Ge whose electron barriers were calculated under 0.35 eV measure 0.49 to 0.60 eV. So a low calculated electron barrier on Ge, or a high one for holes, is probably not a real contact's.", "notes": ["with one cell, the barrier is that of the arrangement found, and another search could give a different one", "every interface is clean and at 0 K; the search lets the outer 3 to 4 Å of each crystal mix, which for a reactive metal can take up most or all of the contact, as that may be only 11 Å thick", "the search is short and can miss the lowest arrangement, and the barriers have no image lowering or band bending", "the k-mesh is shifted to leave out the zone's centre, so states at a band's very edge aren't sampled; a negative barrier means that the Fermi level lies in the band, and its size is rough", "VASP supplied the band edges' small steps from the k-mesh to the true extrema, and the spin–orbit shift"], "caution": "Some of these results are doubtful; see the notes after them.", "electron_barrier_eV": 0.74, "hole_barrier_eV": -0.09, "hse06_band_gap_eV": 0.65, "interface_energy_J_per_m2": 0.36, "interface_energy_with_no_reservoir_J_per_m2": 0.46, "values_are": "means over the cells", "cells_without_a_result": 0, "barrier_standard_error_eV": 0.14, "barrier_standard_error_is": "from the 0.14 eV by which such a contact's cells usually scatter", "chemical_potentials_against_the_elements_eV": {"Ge": 0.0, "Au": -0.1, "Ga": -0.21}, "cells": [{"contact_face": "(010)", "contact_strains_percent": [1.2, -2.6], "area_angstrom2": 68.3, "formula": "Au47Ga28Ge78", "electron_barrier_eV": 0.74, "hole_barrier_eV": -0.09, "interface_energy_J_per_m2": 0.36, "k_mesh": [4, 4, 1], "largest_force_eV_per_angstrom": 0.039, "relaxation_settled": true, "thickest_mixed_layer_angstrom": 0.0, "contact_atoms": 75, "contact_atoms_over_3.6_angstrom_from_the_semiconductors": 62, "structure_from_the_learned_potential": {"lattice_angstrom": [[4.013, 5.676, 0.0], [-8.027, 5.676, 0.0], [1.681, 0.22, 46.273]], "species": ["Ga", "Ga", "Ga", "Au", "Au", "Au", "Au", "Au", "Au", "Au", "Ga", "Ga", "Au", "Ga", "Ga", "Ge", "Ge", "Ge", "Ge", "Ge", "Ge", "Ge", "Ge", "Ge", "Ge", "Ge", "Ge", "Ge", "Ge", "Ge", "Ge", "Ge", "Ge", "Ge", "Ge", "Ge", "Ge", "Ge", "Ge", "Ge", "Ge", "Ge", "Ge", "Ge", "Ge", "Ge", "Ge", "Ge", "Ge", "Ge", "Ge", "Ge", "Ge", "Ge", "Ge", "Ge", "Ge", "Ge", "Ge", "Ge", "Ge", "Ge", "Ge", "Ge", "Ge", "Ge", "Ge", "Ge", "Ge", "Ge", "Ge", "Ge", "Ge", "Ge", "Ge", "Ge", "Ge", "Ge", "Ge", "Ge", "Ge", "Ge", "Ge", "Ge", "Ge", "Ge", "Ge", "Ge", "Ge", "Ge", "Ge", "Ge", "Ge", "Au", "Ga", "Ga", "Au", "Au", "Ga", "Ga", "Au", "Au", "Au", "Ga", "Ga", "Au", "Au", "Au", "Au", "Au", "Au", "Au", "Au", "Au", "Ga", "Ga", "Ga", "Ga", "Ga", "Ga", "Au", "Au", "Au", "Au", "Au", "Au", "Au", "Au", "Au", "Ga", "Ga", "Ga", "Au", "Au", "Au", "Au", "Au", "Au", "Ga", "Ga", "Ga", "Au", "Au", "Au", "Au", "Au", "Au", "Au", "Au", "Au", "Ga", "Ga", "Ga"], "cartesian_positions_angstrom": [[1.775, 5.898, -16.924], [-0.956, 7.75, -16.755], [-3.651, 9.615, -16.402], [-3.304, 3.865, -16.027], [-0.783, 2.203, -16.104], [-5.78, 5.549, -15.757], [-0.717, 5.166, -16.218], [-3.397, 7.111, -16.019], [1.833, 3.468, -15.863], [3.405, 5.567, -14.343], [-2.587, 2.092, -14.227], [-6.733, 7.289, -14.166], [-1.244, 7.03, -14.113], [-3.675, 5.544, -14.066], [0.738, 5.225, -14.069], [-4.075, 9.88, -12.284], [-1.946, 8.513, -12.234], [-2.02, 2.948, -12.002], [-6.036, 8.353, -12.021], [-4.02, 4.369, -11.945], [0.069, 4.207, -11.958], [-4.032, 11.25, -10.154], [2.035, 7.086, -10.083], [-1.995, 7.184, -10.108], [0.0, 5.718, -10.04], [-6.054, 7.025, -9.995], [-3.988, 5.739, -9.959], [-1.983, 2.818, -8.047], [-4.028, 9.93, -8.059], [-2.0, 8.526, -8.041], [1.984, 2.83, -8.031], [-0.003, 4.28, -8.037], [-3.987, 4.251, -8.013], [-2.007, 7.095, -6.02], [-6.02, 7.095, -6.02], [2.007, 7.095, -6.02], [-4.013, 5.676, -6.02], [-8.027, 5.676, -6.02], [0.0, 5.676, -6.02], [-4.013, 4.257, -4.013], [-4.013, 9.932, -4.013], [0.0, 4.257, -4.013], [-2.007, 8.514, -4.013], [-6.02, 8.514, -4.013], [-2.007, 2.838, -4.013], [-2.007, 7.095, -2.007], [-6.02, 7.095, -2.007], [2.007, 7.095, -2.007], [-4.013, 5.676, -2.007], [-8.027, 5.676, -2.007], [0.0, 5.676, -2.007], [-4.013, 4.257, 0.0], [-4.013, 9.932, 0.0], [0.0, 4.257, 0.0], [-2.007, 8.514, 0.0], [-6.02, 8.514, 0.0], [-2.007, 2.838, 0.0], [-2.007, 7.095, 2.007], [-6.02, 7.095, 2.007], [2.007, 7.095, 2.007], [-4.013, 5.676, 2.007], [-8.027, 5.676, 2.007], [0.0, 5.676, 2.007], [-4.013, 4.257, 4.013], [-4.013, 9.932, 4.013], [0.0, 4.257, 4.013], [-2.007, 8.514, 4.013], [-6.02, 8.514, 4.013], [-2.007, 2.838, 4.013], [-2.007, 7.095, 6.02], [-6.02, 7.095, 6.02], [2.007, 7.095, 6.02], [-4.013, 5.676, 6.02], [-8.027, 5.676, 6.02], [0.0, 5.676, 6.02], [-4.009, 9.93, 8.03], [-4.01, 4.256, 8.011], [-2.012, 2.821, 8.044], [-0.013, 4.269, 8.055], [-1.998, 8.502, 8.045], [1.997, 2.842, 8.041], [-0.008, -0.002, 10.037], [1.989, 7.067, 10.054], [-4.01, 5.694, 9.995], [-6.022, 7.1, 10.061], [-2.0, 7.106, 10.086], [-0.012, 5.635, 10.118], [-4.026, 10.009, 12.098], [-3.982, 4.264, 11.957], [-2.015, 8.561, 12.098], [-2.034, 2.757, 12.087], [-5.97, 8.482, 12.105], [-0.004, 4.166, 12.123], [-0.186, 0.15, 14.076], [-3.73, 5.692, 13.936], [-0.206, 5.408, 14.269], [-1.923, 7.458, 14.33], [1.239, 7.54, 14.333], [-5.977, 7.316, 14.314], [-3.217, 9.478, 15.397], [-0.021, 2.602, 15.508], [-2.264, 4.462, 15.693], [-5.301, 5.438, 15.95], [2.475, 6.326, 16.257], [-0.33, 8.493, 16.212], [0.388, 4.939, 16.874], [-5.32, 8.626, 16.514], [-2.49, 6.904, 17.066], [-1.272, 2.768, 18.238], [-3.952, 4.564, 18.259], [-6.654, 6.661, 18.216], [0.044, 7.326, 18.52], [-2.983, 9.487, 18.184], [2.641, 5.514, 18.626], [-1.498, 5.281, 19.031], [-4.245, 7.205, 18.947], [1.143, 3.435, 19.074], [-2.18, 1.57, 20.569], [-4.925, 3.382, 20.342], [-7.501, 5.347, 20.419], [-0.727, 3.639, 21.06], [-3.392, 5.466, 20.942], [-6.113, 7.45, 21.042], [-0.648, 6.594, 21.247], [-3.347, 8.454, 21.044], [2.096, 4.696, 21.316], [-3.153, 3.052, 22.726], [-5.785, 4.867, 22.451], [-0.397, 1.159, 22.748], [-1.58, 5.079, 23.232], [-4.191, 6.886, 23.115], [1.239, 3.168, 23.301], [1.002, 5.898, 23.663], [-1.782, 7.817, 23.634], [-4.189, 9.579, 23.658], [-3.743, 4.85, 24.976], [-6.134, 6.614, 24.868], [-0.847, 3.04, 24.91], [0.515, 7.899, 25.335], [-2.189, 9.71, 25.486], [3.25, 5.974, 25.282], [-1.011, 5.779, 25.782], [-3.59, 7.52, 26.064], [1.978, 3.758, 25.889], [-2.29, 3.548, 27.361], [-4.987, 5.411, 27.675], [0.452, 1.619, 27.252], [-1.072, 8.135, 27.551], [-3.636, 9.947, 27.682], [1.577, 6.299, 27.368], [-2.514, 5.996, 28.139], [-5.198, 7.927, 28.257], [0.186, 4.126, 27.915]]}, "structure_relaxed_in_r2scan": {"lattice_angstrom": [[4.013, 5.676, 0.0], [-8.027, 5.676, 0.0], [1.619, 0.205, 46.225]], "species": ["Ga", "Ga", "Ga", "Au", "Au", "Au", "Au", "Au", "Au", "Au", "Ga", "Ga", "Au", "Ga", "Ga", "Ge", "Ge", "Ge", "Ge", "Ge", "Ge", "Ge", "Ge", "Ge", "Ge", "Ge", "Ge", "Ge", "Ge", "Ge", "Ge", "Ge", "Ge", "Ge", "Ge", "Ge", "Ge", "Ge", "Ge", "Ge", "Ge", "Ge", "Ge", "Ge", "Ge", "Ge", "Ge", "Ge", "Ge", "Ge", "Ge", "Ge", "Ge", "Ge", "Ge", "Ge", "Ge", "Ge", "Ge", "Ge", "Ge", "Ge", "Ge", "Ge", "Ge", "Ge", "Ge", "Ge", "Ge", "Ge", "Ge", "Ge", "Ge", "Ge", "Ge", "Ge", "Ge", "Ge", "Ge", "Ge", "Ge", "Ge", "Ge", "Ge", "Ge", "Ge", "Ge", "Ge", "Ge", "Ge", "Ge", "Ge", "Ge", "Au", "Ga", "Ga", "Au", "Au", "Ga", "Ga", "Au", "Au", "Au", "Ga", "Ga", "Au", "Au", "Au", "Au", "Au", "Au", "Au", "Au", "Au", "Ga", "Ga", "Ga", "Ga", "Ga", "Ga", "Au", "Au", "Au", "Au", "Au", "Au", "Au", "Au", "Au", "Ga", "Ga", "Ga", "Au", "Au", "Au", "Au", "Au", "Au", "Ga", "Ga", "Ga", "Au", "Au", "Au", "Au", "Au", "Au", "Au", "Au", "Au", "Ga", "Ga", "Ga"], "cartesian_positions_angstrom": [[1.789, 5.815, -16.829], [-0.93, 7.714, -16.724], [-3.588, 9.691, -16.291], [-3.322, 3.894, -16.056], [-0.792, 2.177, -16.043], [-5.762, 5.754, -15.875], [-0.725, 5.132, -16.154], [-3.354, 7.178, -16.052], [1.882, 3.395, -15.769], [3.361, 5.586, -14.265], [-2.677, 2.134, -14.222], [-6.755, 7.242, -14.051], [-1.279, 6.999, -14.076], [-3.657, 5.564, -14.09], [0.728, 5.176, -14.011], [-4.074, 9.874, -12.24], [-1.951, 8.518, -12.202], [-2.042, 2.934, -11.987], [-6.033, 8.356, -11.967], [-4.031, 4.382, -11.956], [0.047, 4.174, -11.903], [-4.032, 11.254, -10.123], [2.024, 7.076, -10.066], [-1.998, 7.177, -10.082], [-0.012, 5.718, -10.016], [-6.057, 7.018, -9.95], [-3.989, 5.743, -9.946], [-1.988, 2.815, -8.042], [-4.029, 9.924, -8.046], [-2.003, 8.531, -8.032], [1.98, 2.838, -8.014], [-0.012, 4.276, -8.026], [-3.985, 4.246, -8.014], [-2.007, 7.095, -6.02], [-6.02, 7.095, -6.02], [2.007, 7.095, -6.02], [-4.013, 5.676, -6.02], [-8.027, 5.676, -6.02], [0.0, 5.676, -6.02], [-4.013, 4.257, -4.013], [-4.013, 9.932, -4.013], [0.0, 4.257, -4.013], [-2.007, 8.514, -4.013], [-6.02, 8.514, -4.013], [-2.007, 2.838, -4.013], [-2.007, 7.095, -2.007], [-6.02, 7.095, -2.007], [2.007, 7.095, -2.007], [-4.013, 5.676, -2.007], [-8.027, 5.676, -2.007], [0.0, 5.676, -2.007], [-4.013, 4.257, 0.0], [-4.013, 9.932, 0.0], [0.0, 4.257, 0.0], [-2.007, 8.514, 0.0], [-6.02, 8.514, 0.0], [-2.007, 2.838, 0.0], [-2.007, 7.095, 2.007], [-6.02, 7.095, 2.007], [2.007, 7.095, 2.007], [-4.013, 5.676, 2.007], [-8.027, 5.676, 2.007], [0.0, 5.676, 2.007], [-4.013, 4.257, 4.013], [-4.013, 9.932, 4.013], [0.0, 4.257, 4.013], [-2.007, 8.514, 4.013], [-6.02, 8.514, 4.013], [-2.007, 2.838, 4.013], [-2.007, 7.095, 6.02], [-6.02, 7.095, 6.02], [2.007, 7.095, 6.02], [-4.013, 5.676, 6.02], [-8.027, 5.676, 6.02], [0.0, 5.676, 6.02], [-4.011, 9.928, 8.027], [-4.014, 4.267, 8.022], [-2.02, 2.834, 8.028], [-0.017, 4.265, 8.045], [-2.001, 8.511, 8.044], [1.992, 2.849, 8.036], [-0.022, 0.017, 10.014], [1.983, 7.087, 10.028], [-4.023, 5.719, 9.999], [-6.038, 7.109, 10.047], [-1.997, 7.106, 10.074], [-0.007, 5.651, 10.088], [-4.026, 9.988, 12.054], [-3.978, 4.295, 11.974], [-2.002, 8.59, 12.071], [-2.04, 2.797, 12.044], [-5.997, 8.49, 12.107], [-0.022, 4.193, 12.103], [-0.141, 0.18, 13.987], [-3.728, 5.652, 14.032], [-0.137, 5.389, 14.277], [-1.886, 7.452, 14.29], [1.368, 7.487, 14.272], [-5.868, 7.33, 14.327], [-3.281, 9.44, 15.253], [0.06, 2.498, 15.586], [-2.16, 4.388, 15.682], [-5.402, 5.346, 15.971], [2.507, 6.235, 16.205], [-0.254, 8.535, 16.111], [0.4, 4.918, 16.857], [-5.28, 8.626, 16.536], [-2.515, 6.869, 16.962], [-1.345, 2.732, 18.166], [-3.992, 4.6, 18.275], [-6.691, 6.647, 18.207], [-0.016, 7.359, 18.408], [-2.909, 9.465, 18.129], [2.673, 5.445, 18.571], [-1.543, 5.284, 18.936], [-4.253, 7.24, 18.865], [1.062, 3.404, 19.063], [-2.228, 1.509, 20.473], [-4.938, 3.387, 20.351], [-7.536, 5.352, 20.452], [-0.863, 3.65, 20.964], [-3.49, 5.544, 20.94], [-6.075, 7.401, 21.048], [-0.682, 6.552, 21.141], [-3.353, 8.49, 21.016], [2.031, 4.64, 21.234], [-3.17, 3.083, 22.663], [-5.787, 4.924, 22.604], [-0.421, 1.264, 22.699], [-1.575, 5.091, 23.176], [-4.173, 6.956, 23.15], [1.292, 3.194, 23.301], [1.006, 5.924, 23.537], [-1.738, 7.836, 23.563], [-4.217, 9.669, 23.655], [-3.698, 4.813, 24.947], [-6.186, 6.665, 24.92], [-0.753, 3.086, 24.954], [0.619, 7.873, 25.284], [-2.195, 9.733, 25.475], [3.176, 6.054, 25.26], [-1.002, 5.817, 25.69], [-3.59, 7.504, 25.929], [2.052, 3.731, 25.927], [-2.278, 3.486, 27.341], [-4.99, 5.328, 27.585], [0.463, 1.52, 27.316], [-1.066, 8.086, 27.441], [-3.633, 9.834, 27.72], [1.562, 6.223, 27.37], [-2.501, 5.959, 28.094], [-5.176, 7.807, 28.36], [0.199, 4.038, 27.93]]}}], "notes_on_the_results": {"notes": ["at hole barriers under 0.02 eV the Fermi level is inside r²SCAN's own valence band, whose holes may hold the barrier up", "the search could add or remove atoms at the chemical potentials given, as if from a reservoir, and the interface energy includes what that gained; had the two crystals been their only source, with pure elements left over, the same cells would give 0.46 J/m², or less if those elements reacted in turn", "the learned potential has this contact's own cell up to 4% from r²SCAN's, so its choice of cells, and the strain energy that the interface energy rests on, are less sure"]}, "run_times": ["structure search with the learned potential PET-MAD (153 atoms): 1,120 s on 16 vCPUs (AMD EPYC).", "r²SCAN relaxation in our DFT code (153 atoms): 401 s on 16 vCPUs (AMD EPYC).", "r²SCAN single point in our DFT code (153 atoms): 530 s on 60 vCPUs (Intel Xeon)."]}